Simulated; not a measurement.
{"formula": "P2O5", "space_group": "Fdd2", "property": "point defect", "of": {"defect": "O vacancy", "site": ["O", "16b", 0.0842, 0.3062, 0.0188]}, "method": {"name": "DD-RSH-CAM supercell at one k-point, with the atoms held where r²SCAN left them after a search in PBEsol, and corrected for its size", "program": "VASP 6.6.1, with our DFT code for the band gap and the permittivities, and pydefect 0.10.1 for the correction", "known_error": "Seven anion vacancies' levels were 0.2 eV from measured ones on average."}, "notes": ["Only the nearest neighbours are listed, so longer bonds may be left out.", "In our tests on nine oxides of Zn, Cd or main-group metals, DD-RSH-CAM's gap was always wider than the measured one, by 0.7 eV on average. So this gap may be too wide, and levels may lie nearer one edge or both than is given.", "The remaining notes are on the crystal's structure and ground state.", "A real form can lie above another if it is made at high pressure or temperature. DFT can also misrank two forms, as r²SCAN puts rutile above anatase, and hcp Co above bcc.", "The gap in r²SCAN is typically 20 to 30% too narrow, by our tests."], "caution": "Some of these results are doubtful; see the notes after them.", "structure": {"cell": {"a": 8.137, "b": 16.367, "c": 5.32}, "sites": [["P", "16b", 0.0802, 0.0753, 0], ["O", "8a", 0, 0, 0.1431], ["O", "16b", 0.0709, 0.3637, 0.4746], ["O", "16b", 0.0842, 0.3062, 0.0188]], "relaxed_in": "r²SCAN", "starting_structure": "a measured one from the Crystallography Open Database"}, "values": {"host_band_gap_eV": 10.76, "stable_charges": [2, 0], "further_charges_may_be_stable": true, "transition_levels": [{"charges": "+2/0", "above_valence_band_eV": 4.29, "below_conduction_band_eV": 6.47}]}, "ground_state": {"method": "r²SCAN", "program": "our DFT code", "energy_above_hull_meV_per_atom": 7, "magnetic_order": "none"}, "notes_on_the_results": {"notes": ["Charges from +2 to 0 were calculated, in a supercell of 84 atoms whose images lie 10.6 Å apart. There, at one mean-value k-point, away from Γ, VASP relaxed eight defect structures with PBEsol, and then, with r²SCAN, the best at each charge that the defect held. A relaxation stops, often at its first step in the second functional, once it is predicted to gain under 4 meV more in the first or 8 meV in the second, and that gain is counted. One that runs out of steps may have up to 50 meV left. The size correction (after Kumagai and Oba) uses a static permittivity of 3.5 to 5.6 by axis. Of three sites it is on the one that is lowest at a charge of +2, by 0.90 and 4.77 eV in PBEsol. Its other charges were started only there, and on another site its levels may differ.", "VASP then ran DD-RSH-CAM on three of the defect's structures and on the perfect cell, with the atoms held. Those are the states that were stable in r²SCAN or might become so, and the hybrid hasn't tested any other charge. The valence-band top is the perfect cell's highest level, moved by r²SCAN's step from its k-point to the true top, and the gap of 10.8 eV is DD-RSH-CAM's by our DFT code. DD-RSH-CAM's share of exact exchange falls from 100% at short range to 41% at long range, which is the inverse of the crystal's electronic permittivity, and is half way between at 0.3 Å.", "As the Fermi level rises through the gap, the defect's charge goes from +2 to 0. (+2/0) lies 4.29 eV above the valence-band top and 6.47 eV below the conduction-band bottom. It takes more than one electron at once (negative U), and there the charge +1 lies 0.25 eV higher. No negative state was found to be stable in the gap.", "Counting from the valence-band top, the study from r²SCAN's energies, in HSE06's gap of 7.6 eV, has (+2/0) at 2.28 eV. That puts (+2/0) 5.34 eV below HSE06's conduction-band bottom.", "At a charge of +2, one P atom nearby moves 1.6 Å away from the site, and then has 4 O at 1.51 to 1.60 Å. At a charge of 0, its nearest P (at first 1.45 Å away) moves about 0.15 Å inwards.", "At a charge of 0, DD-RSH-CAM leaves a force of 1.9 eV/Å, net of any in the perfect cell, on an atom, so that state might gain up to some tenths of an eV by relaxing.", "No run was made at a negative charge, since the search stops where PBEsol shows no level of the defect's own for more electrons, so such a state isn't ruled out.", "The remaining notes are on the crystal's structure and ground state.", "The crystal lies 7 meV per atom above another structure of this formula, a measured one (COD 2003536) in space group Pnma, whose strongest bonds, judged by their lengths, form layers."]}, "run_times": {"this_property": ["Our DFT code, r²SCAN DFPT permittivity and Born charges with their ground state (14 atoms, 48 k-points, further k-points of its own for the field's response): 8 s on 16 vCPUs (AMD EPYC).", "Our DFT code, RPA@r²SCAN dielectric matrix at one q-point with its ground state (14 atoms, 3 k-points, 739 empty bands, 150 eV screening cutoff): 13 s on 16 vCPUs (AMD EPYC).", "Our DFT code, DD-RSH-CAM single point (14 atoms, 32 k-points): 43 s on 16 vCPUs (AMD EPYC).", "Our DFT code, DD-RSH-CAM's screened stand-in single point with band energies (14 atoms, 32 k-points, bands at 1 k-point): 41 s on 16 vCPUs (AMD EPYC).", "Our DFT code, r²SCAN single point (14 atoms, 48 k-points): 12 s on 4 vCPUs (AMD EPYC).", "Our DFT code, HSE06 single point with band energies (14 atoms, 32 k-points, bands at 1 k-point): 31 s on 16 vCPUs (AMD EPYC).", "Our DFT code, r²SCAN single point with band energies (14 atoms, 96 k-points, bands at 4 k-points): 17 s on 4 vCPUs (AMD EPYC).", "Our DFT code, r²SCAN DFPT Γ-point phonons, permittivity and Born charges with their ground state (14 atoms, 48 k-points, further k-points of its own for the field's response): 18 s on 16 vCPUs (AMD EPYC).", "pydefect, finite-size charge corrections, 10 runs: 2 to 3 s each on 4 vCPUs, summing to 22 s.", "Its runs, timed or not, include those on the perfect crystal, and the semilocal search for the defect's structures."]}}